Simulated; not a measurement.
{"formula": "YScCuZn", "space_group": "F-43m", "property": "optical response and colour of a metal", "method": {"name": "r²SCAN", "program": "dft", "known_error": "In our tests on 21 metals, its reflectance near 633 nm missed the measured one by 4 percentage points in the median, but by 19 to 28 in copper, TiN and AuAl₂, and in an earlier test by 38 in VN."}, "notes": ["The spectrum is that of independent particles, without local fields or spin–orbit coupling. The free electrons' damping isn't calculated, but taken as 0.1 eV. The transitions between bands are smeared by 0.1 eV, and their lifetimes, which would smooth peaks and dips, are left out.", "A reflectance is a flat surface's at normal incidence, and the colour is that of its mirror reflection in daylight. They and ε are means over polarisations. The film is free-standing and has that mean ε, and the sunlight is AM1.5G. The sphere is far smaller than the wavelength, and a value for a range is a mean over photon energy. The dip is the lowest clear local minimum from 390 to 750 nm, and its place is only rough.", "r²SCAN puts the filled d bands of Cu too high, so any transitions from them begin too low, in a true metal by some tenths of an eV.", "The lowest plasmon is taken as the first energy at which ε₁ rises through zero with an ε₂ under 2, or under 5 if that zero is sharp. The strongest peak of energy loss can lie far higher. Over 8 eV ε₁ often grazes zero, so the plasmon can be many eV wide, and another zero could have counted. Its energy hasn't been tested against measurement."], "structure": {"cell": {"a": 6.813}, "sites": [["Y", "4a", 0, 0, 0], ["Sc", "4b", 0.5, 0.5, 0.5], ["Cu", "4c", 0.25, 0.25, 0.25], ["Zn", "4d", 0.75, 0.75, 0.75]], "relaxed_in": "r²SCAN", "starting_structure": "a calculated one from the Alexandria database"}, "values": {"unscreened_plasma_energy_of_free_electrons_eV": 4.56, "lowest_plasmon_eV": 12.63, "interband_onset_eV": null, "reflectance_percent": {"450 nm": 29, "550 nm": 43, "633 nm": 51, "650 nm": 52}, "permittivity_at_633_nm": {"ε1": -3.3, "ε2": 11}, "dip_in_reflectance": {"wavelength_nm": 440, "reflectance_percent": 28}, "interband_ε2": {"0.5 eV": 41, "0.75 eV": 26, "1 eV": 18, "1.25 eV": 14, "1.5 eV": 15, "2 eV": 10, "3 eV": 7.9, "5 eV": 6.7}, "plasmonic_quality_−ε1/ε2_at_633_nm": 0.3, "colour_CIELAB": {"L*": 71, "a*": 4, "b*": 15, "C*": 16}, "sunlight_absorbed_by_an_opaque_piece_percent": 46, "daylight_through_a_10_nm_film_percent": 45, "absorption_of_a_small_sphere_in_water_um2_per_um3": {"400 to 700 nm": 23, "700 to 1350 nm": 8.6}, "mean_interband_ε2_from_800_to_2500_nm": 21}, "ground_state": {"method": "r²SCAN", "program": "dft", "energy_above_hull_meV_per_atom": 39, "magnetic_order": "none"}, "notes_on_the_results": {"notes": ["The mean ε₁ first rises through zero at 2.36 eV, but with an ε₂ of 7.3 that is too damped to count as a plasmon. The lowest zero that is sharp, or has little loss, is the plasmon at 12.63 eV.", "Up to 8 eV, the mean ε₂ of the transitions between bands has a local peak of 13 at 4.4 eV. It is already over 1 at 0.3 eV, the lowest energy that is looked at, so no onset is given. A clear window, in which it stays under 1 just above the plasmon, is looked for only where the plasmon lies under 5 eV.", "Between 0.5 and 5 eV, a small sphere of it in water absorbs with its most prominent peak at 2.30 eV, where its cross-section for each volume is 29 μm² per μm³ and ε is −0.84 + 7.6i. By 5 eV that cross-section has risen further, to 73. The sphere's plasmon needs ε₁ near −3.5 and a small ε₂."]}, "run_times": {"this_property": ["r²SCAN single point with independent-particle optics (4 atoms, 9×9×9 k-mesh, 61 bands, k·p interpolation between the k-points): 19 s on 4 vCPUs (AMD EPYC)."]}}